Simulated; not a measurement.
{"formula": "NaCaScBr6", "space_group": "P-31c", "property": "electric field gradients and quadrupole couplings", "method": {"name": "r²SCAN+rVV10", "program": "dft", "known_error": "In our tests on 74 crystals, 83 quadrupole couplings of various elements lay typically 10% from the measured ones, and within 25% four times in five, though small ones can be far off."}, "notes": ["The gradients are for atoms at rest. Vzz is the tensor's principal value of largest size. A coupling is the size of eQVzz/h, for the isotope's tabulated quadrupole moment Q (Stone, IAEA, INDC(NDS)-0833, 2021).", "The remaining notes are on the crystal's structure and ground state.", "The gap of a halide in r²SCAN+rVV10 is typically 25 to 35% too narrow, by our tests."], "caution": "Some of these results are doubtful; see the notes after them.", "values": {"sites": {"Na": {"Vzz_1e21_V_per_m2": -0.01, "asymmetry": 0.0, "isotope": "23Na", "quadrupole_coupling_size_MHz": 0.025, "highest_NQR_line_MHz": 0.013}, "Ca": {"Vzz_1e21_V_per_m2": 0.6, "asymmetry": 0.0, "isotope": "43Ca", "quadrupole_coupling_size_MHz": 0.595, "highest_NQR_line_MHz": 0.128}, "Sc": {"Vzz_1e21_V_per_m2": -0.153, "asymmetry": 0.0, "isotope": "45Sc", "quadrupole_coupling_size_MHz": 0.814, "highest_NQR_line_MHz": 0.174}, "Br": {"Vzz_1e21_V_per_m2": -11.9, "asymmetry": 0.91, "Vzz_axis": "at 87° to its shortest bond (to Sc)", "isotope": "79Br", "quadrupole_coupling_size_MHz": 88.8, "highest_NQR_line_MHz": 50.2}}}, "structure": {"cell": {"a": 7.04, "c": 12.665}, "sites": [["Na", "2b", 0, 0, 0], ["Ca", "2c", "1/3", "2/3", 0.25], ["Sc", "2d", "2/3", "1/3", 0.25], ["Br", "12i", 0.0238, 0.3628, 0.6281]], "relaxed_in": "r²SCAN+rVV10", "starting_structure": "a calculated one from the Alexandria database"}, "ground_state": {"method": "r²SCAN+rVV10", "program": "dft", "energy_above_hull_meV_per_atom": 8, "magnetic_order": "none"}, "notes_on_the_results": {"notes": ["By Löwdin's projections, Br's p orbital along the axis of Vzz holds 1.90 electrons, and the two across it 1.80 each on average. These counts move charge from anions to cations, so they compare only between sites with like neighbours, and to about 0.03 electron. In our tests an imbalance of under 0.2 electron followed the gradient poorly.", "Where the asymmetry is near 1, Vzz's sign and axis say little."]}, "run_times": {"this_property": ["r²SCAN+rVV10 single point with electric field gradients (18 atoms, 75 k-points): 30 s on 4 vCPUs (Intel Xeon).", "r²SCAN+rVV10 single point (18 atoms, 75 k-points): 46 s on 4 vCPUs (Intel Xeon).", "Together these used 5.1 vCPU-minutes."]}}